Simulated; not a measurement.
{"subject": "A step of wet etching: the Ge–O bond of Ge(OH)₃–OSiH₃, attacked in water by HF₂⁻, with 3 further water molecules", "context": "The cluster is a free molecule that stands for one site of SiGe's oxide, with no lattice to hold it. The etchant is met in buffered and dilute HF. Clusters and etchants are crossed systematically, so this needn't be a workable etch, and one step's rate isn't a film's etch rate.", "cluster_smiles": "[OH][Ge:1]([OH])([OH])[O:2][SiH3]", "etchant_smiles": "[F-:3].F", "numbered_atoms": "1 is the centre, 2 leaves it, and 3 or an atom like it attacks. Protons on N, O, S and halogens are free to move, so the names are of the starting forms.", "total_charge": -1, "method": {"search": "A learned potential (OrbMol-v2), with a correction for the solvent that we fitted to DFT, searched at random for the complexes, intermediates and saddles, with protons passing directly or by way of the other molecules. It kept only paths on which the named etchant breaks the named bond, though a water may bind the centre too, and which leave the cluster's other bonds whole. So an attack by another of the molecules, on another bond or on a capping group may be faster. Most of that search ran on a quicker network that we taught to copy the potential, which then refined the lowest. All structures are closed shells, so no path by way of radicals, or of the solid's own electrons and holes, was searched.", "structures_and_vibrations": "B3LYP-D4 in PySCF, in a C-PCM continuum of water with SMD's radii (but at least 2 Å for metals), then converged the lowest candidates, followed each saddle downhill to both its ends by relaxations in short steps, and gave the vibrations, by differences of its forces. Its basis is def2-SVP on H to F, and def2-TZVP on heavier atoms without the main groups' f functions, with diffuse functions on N, chalcogens and halogens. Every structure, vibration and energy here is from DFT or beyond. ", "energies": "Final energies are single points by PySCF, in the def2-TZVPD basis with density fitting, in SMD's continuum of water at 25 °C, with SMD18's radii for Br and I and at least 2 Å for each metal. Elements past Kr have def2's scalar-relativistic core potentials, and there is no other relativity, no spin–orbit coupling and no counterpoise correction. The second continuum is C-PCM, with 1.2 times the van der Waals radii (1.32 Å for H, and at least 2.4 Å for metals) and no surface tensions. The values in a vacuum are on the same structures. There most ions with two or more negative charges don't bind their last electrons, which only the basis holds in. CCSD(T) is a composite estimate of its basis limit in a vacuum, with ωB97M-V's solvation energy added: Hartree–Fock in quadruple zeta, MP2's correlation extrapolated from triple and quadruple zeta (both by PySCF), and Psi4's DLPNO-CCSD(T) less its local MP2 in triple zeta, with its normal cut-offs, but for a tight one on pairs and looser ones on triples. The bases are jun-cc-pV(n+d)Z for H, B to F and Al to Cl, cc-pwCVnZ for the d block, and aug-cc-pwCVnZ less its highest diffuse shell for the heavier p block, with core potentials from Cu on. The d block's outer cores and the heavier p block's d shells are correlated, and other cores are frozen. On 14 small reactions of ours, the local approximation was 0.014 eV (0.6% of their mean size) from canonical CCSD(T) on average, and at most 0.04 eV (3%), and bound every complex a little too weakly.", "charges_and_bond_orders": "Charges, Wiberg's bond orders (both in intrinsic atomic orbitals) and frontier levels are ωB97M-V's in SMD. Atoms are numbered by their lines in that point's own structure, and angles are in degrees.", "free_energies": "A free energy adds to each method's energy the zero-point and thermal terms of a rigid rotor and harmonic oscillator, with Grimme's free-rotor entropy for soft modes, at 1 mol/L. Each state is the lowest arrangement that was found for it, with no symmetry number or entropy of conformers, so values are for one bond. Changes of conformer and of hydrogen bonds, the moves of protons away from an intermediate's centre or within the reactants' and products' complexes, and a metal's uptake of water are all taken to be fast.", "barriers_and_rates": "The barrier is the largest rise in free energy along the path, from the separate reactants, their complex, or any intermediate that is reached before that rise's top. B3LYP-D4, with estimated thermal terms, judges which minima off the path are so reached. But where such a minimum seemed deep enough to raise the barrier, and its way in lay within about 30 kJ/mol of that top, ωB97M-V at 25 °C settles it for all methods. Every method's barrier is along the path that is lowest by ωB97M-V, which needn't be its own lowest. Rates are Eyring's, with no tunnelling or recrossing. The continuum is that of pure water at 25 °C at every temperature, which is a rough stand-in for a hot or concentrated bath, and its own entropy is counted in the energy. Bringing molecules together costs a gas's entropy here, so a barrier from the separate reactants probably grows too fast with temperature, by roughly 15 kJ/mol in 100 K, and these rates give no reliable activation energy."}, "known_errors": "These calculations missed their check against measurements, in every method. On 31 measured rates of molecules in water, ωB97M-V's barriers are 13 kJ/mol (17%) off on average, which is over a hundredfold in rate. It orders 49 of 53 clearly different pairs of molecules' rates rightly, but its differences are about as far off as the measured ones are large. Against 19 etch rates of Si, Ge and their compounds, each taken as one site's barrier, it's 27 kJ/mol (30%) off, and orders only 16 of 21 clear pairs rightly, so it doesn't predict selectivities. Its 22 activation energies are 30 kJ/mol (51%) too low on average. No molecule tested an oxidation, fluoride's attack on Si, or any bond of Si or Ge but Si–O, and nothing tested HfO₂, ZrO₂, a low-k film or any III–V compound but AlN. In our own tests, three new searches in place of the one, with an earlier and less thorough way of following them up, moved 102 barriers by 4 kJ/mol (6%) on average, 13 of them by over 10, and by at most 26. Converging and vibrating the structures again in a triple-zeta basis on every atom moved 21 smaller cases' barriers by 1.2 kJ/mol (1.4%) on average, and by at most 4. The forces leave out the grid's response. Adding it, on a finer grid, moved 34 structures' free energies by 0.3 kJ/mol on average (0.4% of a typical barrier), and by at most 3.", "separate_reactants": {"about": "The zero of every level is the cluster alone at 1 mol/L, and the etchant together with its waters at 1 mol/L, each in the continuum. The etchant's waters are arranged as in a further search, for forms with fewer hydrogen bonds, whose softer vibrations lower the free energy. ", "cluster": {"centre": "Ge2", "centre's_charge": 1.8, "centre's_neighbours": [{"atoms": "Ge2–O5", "group": "O(Si), which leaves", "length_ang": 1.762, "bond_order": 0.74, "charge": -0.98, "hydrogen_bonds_accepted": 0}, {"atoms": "Ge2–O1", "group": "OH", "length_ang": 1.772, "bond_order": 0.78, "charge": -0.86, "hydrogen_bonds_accepted": 0, "angle_from_the_leaving_atom": 102}, {"atoms": "Ge2–O3", "group": "OH", "length_ang": 1.771, "bond_order": 0.78, "charge": -0.87, "hydrogen_bonds_accepted": 0, "angle_from_the_leaving_atom": 113}, {"atoms": "Ge2–O4", "group": "OH", "length_ang": 1.771, "bond_order": 0.78, "charge": -0.87, "hydrogen_bonds_accepted": 0, "angle_from_the_leaving_atom": 112}], "highest_filled_eV": -11.138, "lowest_empty_eV": 0.47, "imaginary_modes_counted_as_real_per_cm": ["2i"]}, "etchant_with_its_waters": {"molecules": "HF₂⁻ + 3 H₂O", "highest_filled_eV": -11.33, "imaginary_modes_counted_as_real_per_cm": ["52i"]}}, "mechanism": "associative: the centre takes a new group, and the bond breaks afterwards", "lowest_path_found": [{"point": "the reactants' complex", "molecules": "GeSiH₆O₄ + HF₂⁻ + 3 H₂O", "free_energy_at_25_C_kJ_per_mol": {"ωB97M-V": 21.4, "PBE0-D3(BJ)": 13.7, "r²SCAN-D4": 8.9, "LC-ωPBE-D3(BJ)": 26.3, "CCSD(T)": 25.9, "ωB97M-V in C-PCM": 10.5}, "energy_without_thermal_terms_by_ωB97M-V_kJ_per_mol": -61.8, "centre": "Ge2", "centre's_charge": 1.77, "centre's_neighbours": [{"atoms": "Ge2–O5", "group": "O(Si), which leaves", "length_ang": 1.767, "bond_order": 0.74, "charge": -0.98, "hydrogen_bonds_accepted": 0}, {"atoms": "Ge2–O1", "group": "OH", "length_ang": 1.769, "bond_order": 0.79, "charge": -0.9, "hydrogen_bonds_accepted": 0, "angle_from_the_leaving_atom": 106}, {"atoms": "Ge2–O3", "group": "OH", "length_ang": 1.771, "bond_order": 0.78, "charge": -0.9, "hydrogen_bonds_accepted": 0, "angle_from_the_leaving_atom": 105}, {"atoms": "Ge2–O4", "group": "OH", "length_ang": 1.772, "bond_order": 0.78, "charge": -0.9, "hydrogen_bonds_accepted": 0, "angle_from_the_leaving_atom": 105}]}, {"point": "saddle 1", "what": "Between the two ends of its descents, Ge2–F7 forms.", "unstable_mode_per_cm": "88i", "that_mode_mostly_changes": ["Ge2–F7"], "free_energy_at_25_C_kJ_per_mol": {"ωB97M-V": 34.3, "PBE0-D3(BJ)": 35.4, "r²SCAN-D4": 24.2, "LC-ωPBE-D3(BJ)": 44.0, "CCSD(T)": 45.2, "ωB97M-V in C-PCM": 23.9}, "energy_without_thermal_terms_by_ωB97M-V_kJ_per_mol": -49.8, "centre": "Ge2", "centre's_charge": 1.75, "centre's_neighbours": [{"atoms": "Ge2–O5", "group": "O(Si), which leaves", "length_ang": 1.802, "bond_order": 0.66, "charge": -0.97, "hydrogen_bonds_accepted": 1}, {"atoms": "Ge2–O1", "group": "OH", "length_ang": 1.761, "bond_order": 0.81, "charge": -0.89, "hydrogen_bonds_accepted": 0, "angle_from_the_leaving_atom": 103}, {"atoms": "Ge2–O3", "group": "OH", "length_ang": 1.778, "bond_order": 0.77, "charge": -0.86, "hydrogen_bonds_accepted": 0, "angle_from_the_leaving_atom": 100}, {"atoms": "Ge2–O4", "group": "OH", "length_ang": 1.788, "bond_order": 0.74, "charge": -0.84, "hydrogen_bonds_accepted": 1, "angle_from_the_leaving_atom": 99}, {"atoms": "Ge2–F7", "group": "F", "length_ang": 2.483, "bond_order": 0.14, "charge": -0.64, "hydrogen_bonds_accepted": 1, "angle_from_the_leaving_atom": 172}]}, {"point": "intermediate 1", "what": "an adduct", "molecules": "GeSiH₆O₄F⁻ + HF + 3 H₂O", "free_energy_at_25_C_kJ_per_mol": {"ωB97M-V": 13.9, "PBE0-D3(BJ)": 16.5, "r²SCAN-D4": 1.1, "LC-ωPBE-D3(BJ)": 22.8, "CCSD(T)": 29.8, "ωB97M-V in C-PCM": 7.3}, "energy_without_thermal_terms_by_ωB97M-V_kJ_per_mol": -74.1, "centre": "Ge2", "centre's_charge": 1.75, "centre's_neighbours": [{"atoms": "Ge2–O5", "group": "O(Si), which leaves", "length_ang": 1.86, "bond_order": 0.57, "charge": -0.99, "hydrogen_bonds_accepted": 1}, {"atoms": "Ge2–O1", "group": "OH", "length_ang": 1.801, "bond_order": 0.73, "charge": -0.88, "hydrogen_bonds_accepted": 0, "angle_from_the_leaving_atom": 92}, {"atoms": "Ge2–O3", "group": "OH", "length_ang": 1.798, "bond_order": 0.73, "charge": -0.88, "hydrogen_bonds_accepted": 0, "angle_from_the_leaving_atom": 91}, {"atoms": "Ge2–O4", "group": "OH", "length_ang": 1.817, "bond_order": 0.68, "charge": -0.84, "hydrogen_bonds_accepted": 1, "angle_from_the_leaving_atom": 91}, {"atoms": "Ge2–F8", "group": "F", "length_ang": 1.922, "bond_order": 0.43, "charge": -0.63, "hydrogen_bonds_accepted": 1, "angle_from_the_leaving_atom": 179}]}, {"point": "saddle 2", "what": "Between the two ends of its descents, Ge2–O5 breaks and H18 moves from F8 to O5.", "unstable_mode_per_cm": "56i", "that_mode_mostly_changes": ["Ge2–O5"], "free_energy_at_25_C_kJ_per_mol": {"ωB97M-V": 42.8, "PBE0-D3(BJ)": 43.2, "r²SCAN-D4": 30.4, "LC-ωPBE-D3(BJ)": 52.6, "CCSD(T)": 54.3, "ωB97M-V in C-PCM": 32.8}, "energy_without_thermal_terms_by_ωB97M-V_kJ_per_mol": -43.3, "centre": "Ge2", "centre's_charge": 1.81, "centre's_neighbours": [{"atoms": "Ge2–O5", "group": "OH(Si), which leaves", "length_ang": 2.766, "bond_order": 0.08, "charge": -0.92, "hydrogen_bonds_accepted": 0}, {"atoms": "Ge2–O1", "group": "OH", "length_ang": 1.762, "bond_order": 0.8, "charge": -0.86, "hydrogen_bonds_accepted": 1, "angle_from_the_leaving_atom": 81}, {"atoms": "Ge2–O3", "group": "OH", "length_ang": 1.75, "bond_order": 0.83, "charge": -0.89, "hydrogen_bonds_accepted": 0, "angle_from_the_leaving_atom": 80}, {"atoms": "Ge2–O4", "group": "OH", "length_ang": 1.772, "bond_order": 0.77, "charge": -0.85, "hydrogen_bonds_accepted": 0, "angle_from_the_leaving_atom": 78}, {"atoms": "Ge2–F7", "group": "F", "length_ang": 1.785, "bond_order": 0.58, "charge": -0.6, "hydrogen_bonds_accepted": 0, "angle_from_the_leaving_atom": 178}]}, {"point": "the products' complex", "molecules": "GeH₃O₃F₂⁻ + SiH₄O + 3 H₂O", "free_energy_at_25_C_kJ_per_mol": {"ωB97M-V": -0.8, "PBE0-D3(BJ)": 3.3, "r²SCAN-D4": -12.3, "LC-ωPBE-D3(BJ)": 11.7, "CCSD(T)": 16.4, "ωB97M-V in C-PCM": -8.8}, "energy_without_thermal_terms_by_ωB97M-V_kJ_per_mol": -96.8, "centre": "Ge2", "centre's_charge": 1.8, "centre's_neighbours": [{"atoms": "Ge2–O5", "group": "OH(Si), which leaves", "length_ang": 4.568, "bond_order": 0, "charge": -0.92, "hydrogen_bonds_accepted": 1}, {"atoms": "Ge2–O1", "group": "OH", "length_ang": 1.795, "bond_order": 0.74, "charge": -0.89, "hydrogen_bonds_accepted": 0}, {"atoms": "Ge2–O3", "group": "OH", "length_ang": 1.805, "bond_order": 0.7, "charge": -0.85, "hydrogen_bonds_accepted": 1}, {"atoms": "Ge2–O4", "group": "OH", "length_ang": 1.805, "bond_order": 0.7, "charge": -0.84, "hydrogen_bonds_accepted": 1}, {"atoms": "Ge2–F7", "group": "F", "length_ang": 1.865, "bond_order": 0.47, "charge": -0.62, "hydrogen_bonds_accepted": 1}, {"atoms": "Ge2–F8", "group": "F", "length_ang": 1.852, "bond_order": 0.49, "charge": -0.65, "hydrogen_bonds_accepted": 0}]}], "barrier": {"at_25_C_kJ_per_mol": {"ωB97M-V": 42.8, "PBE0-D3(BJ)": 43.2, "r²SCAN-D4": 30.4, "LC-ωPBE-D3(BJ)": 52.6, "CCSD(T)": 54.3, "ωB97M-V in C-PCM": 32.8}, "range_over_the_methods_kJ_per_mol": 23.9, "that_range_as_percent_of_ωB97M-V's_barrier": 56, "by_ωB97M-V_it_runs": "from the separate reactants to saddle 2", "its_parts_by_ωB97M-V_kJ_per_mol": {"energy_in_a_vacuum": -114.4, "the_continuum": 71.1, "zero_point_energy": 17.4, "thermal_enthalpy": -8.4, "minus_T_times_entropy": 77.1}, "the_same_rise_by_the_structures'_B3LYP-D4_kJ_per_mol": 43.8}, "rates": [{"celsius": 25, "barrier_by_ωB97M-V_kJ_per_mol": 42.8, "log10_of_the_rate_per_second_with_1_mol_per_L_of_etchant": {"ωB97M-V": 5.3, "PBE0-D3(BJ)": 5.2, "r²SCAN-D4": 7.5, "LC-ωPBE-D3(BJ)": 3.6, "CCSD(T)": 3.3, "ωB97M-V in C-PCM": 7.0}, "log10_of_the_dilute_rate_constant_from_the_separate_reactants_by_ωB97M-V_L_per_mol_s": 5.3}, {"celsius": 80, "barrier_by_ωB97M-V_kJ_per_mol": 56.2, "log10_of_the_rate_per_second_with_1_mol_per_L_of_etchant": {"ωB97M-V": 4.5, "PBE0-D3(BJ)": 4.5, "r²SCAN-D4": 6.4, "LC-ωPBE-D3(BJ)": 3.1, "CCSD(T)": 2.8, "ωB97M-V in C-PCM": 6.0}}], "another_path": {"mechanism": "associative: the centre takes a new group, and the bond breaks afterwards", "points": ["the reactants' complex", "saddle 1", "intermediate 1", {"point": "saddle 3", "what": "Between the two ends of its descents, H18 moves from F8 to O5.", "unstable_mode_per_cm": "122i", "that_mode_mostly_changes": ["F8–H18", "O5–H18"], "free_energy_at_25_C_kJ_per_mol": {"ωB97M-V": 32.3, "PBE0-D3(BJ)": 32.7, "r²SCAN-D4": 17.7, "LC-ωPBE-D3(BJ)": 40.9, "CCSD(T)": 49.8, "ωB97M-V in C-PCM": 24.3}, "energy_without_thermal_terms_by_ωB97M-V_kJ_per_mol": -54.3, "note": "By ωB97M-V, with the thermal terms, it lies under a neighbouring minimum, and so is no barrier from that side.", "centre": "Ge2", "centre's_charge": 1.76, "centre's_neighbours": [{"atoms": "Ge2–O5", "group": "OH(Si), which leaves", "length_ang": 2.07, "bond_order": 0.36, "charge": -0.91, "hydrogen_bonds_accepted": 0}, {"atoms": "Ge2–O1", "group": "OH", "length_ang": 1.793, "bond_order": 0.75, "charge": -0.87, "hydrogen_bonds_accepted": 0, "angle_from_the_leaving_atom": 89}, {"atoms": "Ge2–O3", "group": "OH", "length_ang": 1.779, "bond_order": 0.77, "charge": -0.9, "hydrogen_bonds_accepted": 0, "angle_from_the_leaving_atom": 90}, {"atoms": "Ge2–O4", "group": "OH", "length_ang": 1.797, "bond_order": 0.72, "charge": -0.85, "hydrogen_bonds_accepted": 1, "angle_from_the_leaving_atom": 89}, {"atoms": "Ge2–F7", "group": "F", "length_ang": 1.83, "bond_order": 0.51, "charge": -0.64, "hydrogen_bonds_accepted": 0, "angle_from_the_leaving_atom": 177}], "other_changing_bonds": [{"atoms": "O5–H18", "length_ang": 1.168, "bond_order": 0.46}, {"atoms": "F8–H18", "length_ang": 1.177, "bond_order": 0.37}]}, {"point": "intermediate 2", "what": "an adduct", "molecules": "GeSiH₇O₄F + F⁻ + 3 H₂O", "free_energy_at_25_C_kJ_per_mol": {"ωB97M-V": 33.1, "PBE0-D3(BJ)": 35.2, "r²SCAN-D4": 20.1, "LC-ωPBE-D3(BJ)": 42.3, "CCSD(T)": 50.3, "ωB97M-V in C-PCM": 23.6}, "energy_without_thermal_terms_by_ωB97M-V_kJ_per_mol": -53.6, "centre": "Ge2", "centre's_charge": 1.76, "centre's_neighbours": [{"atoms": "Ge2–O5", "group": "OH(Si), which leaves", "length_ang": 2.076, "bond_order": 0.35, "charge": -0.88, "hydrogen_bonds_accepted": 0}, {"atoms": "Ge2–O1", "group": "OH", "length_ang": 1.777, "bond_order": 0.77, "charge": -0.9, "hydrogen_bonds_accepted": 0, "angle_from_the_leaving_atom": 90}, {"atoms": "Ge2–O3", "group": "OH", "length_ang": 1.792, "bond_order": 0.74, "charge": -0.86, "hydrogen_bonds_accepted": 1, "angle_from_the_leaving_atom": 88}, {"atoms": "Ge2–O4", "group": "OH", "length_ang": 1.794, "bond_order": 0.74, "charge": -0.87, "hydrogen_bonds_accepted": 0, "angle_from_the_leaving_atom": 84}, {"atoms": "Ge2–F8", "group": "F", "length_ang": 1.834, "bond_order": 0.52, "charge": -0.64, "hydrogen_bonds_accepted": 0, "angle_from_the_leaving_atom": 177}]}, {"point": "saddle 4", "what": "Between the two ends of its descents, Ge2–O5 breaks.", "unstable_mode_per_cm": "2i", "that_mode_mostly_changes": ["Ge2–O5"], "free_energy_at_25_C_kJ_per_mol": {"ωB97M-V": 44.4, "PBE0-D3(BJ)": 45.1, "r²SCAN-D4": 32.6, "LC-ωPBE-D3(BJ)": 54.1, "CCSD(T)": 56.9, "ωB97M-V in C-PCM": 32.4}, "energy_without_thermal_terms_by_ωB97M-V_kJ_per_mol": -42.6, "centre": "Ge2", "centre's_charge": 1.79, "centre's_neighbours": [{"atoms": "Ge2–O5", "group": "OH(Si), which leaves", "length_ang": 2.488, "bond_order": 0.16, "charge": -0.89, "hydrogen_bonds_accepted": 1}, {"atoms": "Ge2–O1", "group": "OH", "length_ang": 1.763, "bond_order": 0.8, "charge": -0.89, "hydrogen_bonds_accepted": 0, "angle_from_the_leaving_atom": 85}, {"atoms": "Ge2–O3", "group": "OH", "length_ang": 1.762, "bond_order": 0.81, "charge": -0.89, "hydrogen_bonds_accepted": 0, "angle_from_the_leaving_atom": 84}, {"atoms": "Ge2–O4", "group": "OH", "length_ang": 1.783, "bond_order": 0.75, "charge": -0.86, "hydrogen_bonds_accepted": 0, "angle_from_the_leaving_atom": 78}, {"atoms": "Ge2–F8", "group": "F", "length_ang": 1.796, "bond_order": 0.57, "charge": -0.61, "hydrogen_bonds_accepted": 0, "angle_from_the_leaving_atom": 176}]}, "the products' complex"], "barrier_at_25_C_kJ_per_mol": {"ωB97M-V": 44.4, "PBE0-D3(BJ)": 45.1, "r²SCAN-D4": 32.6, "LC-ωPBE-D3(BJ)": 54.1, "CCSD(T)": 56.9, "ωB97M-V in C-PCM": 32.4}}, "net_reaction": {"about": "That bond's reaction with the neutral reagent, between separate molecules in the continuum with no explicit water, each at 1 mol/L but for water, which is pure. Against eight measured equilibria, ωB97M-V's net reactions are 28 kJ/mol (109%) too favourable for the four in which HF replaces a borate's OH, and 6 (47%) off on average for the rest. Against the NBS tables (Wagman et al., J. Phys. Chem. Ref. Data 11, Suppl. 2, 1982), ωB97M-V in SMD hydrates a lone HF 14 kJ/mol (43%) too weakly, and a water 4 kJ/mol (16%) too strongly, which by itself makes the side with HF too high.", "smiles": "F + [OH][Ge]([OH])([OH])[O][SiH3] >> O[SiH3] + [OH][Ge]([OH])([OH])[F]", "free_energy_at_25_C_kJ_per_mol": {"ωB97M-V": -21.6, "PBE0-D3(BJ)": -20.3, "r²SCAN-D4": -24.2, "LC-ωPBE-D3(BJ)": -19.8, "CCSD(T)": -17.1, "ωB97M-V in C-PCM": -17.2}, "energy_without_thermal_terms_by_ωB97M-V_kJ_per_mol": -16.5}, "other_saddles_or_held_points": {"about": "These are the structures' own B3LYP-D4 energies, with no thermal terms, above the reactants' complex. None is on the paths above.", "list": [{"between": ["an adduct", "an adduct"], "is_a_saddle": true, "energy_kJ_per_mol": 30.1, "changing_bonds_ang": ["O–H 1.21", "O–H 1.21"]}, {"between": ["the products' complex", "an adduct"], "is_a_saddle": true, "energy_kJ_per_mol": 31.0, "changing_bonds_ang": ["Ge–O 2.63"]}, {"between": ["an adduct", "an adduct"], "is_a_saddle": true, "energy_kJ_per_mol": 34.5, "changing_bonds_ang": ["O–H 1.42", "O–H 1.06", "O–H 1.18", "O–H 1.25"]}, {"between": ["intermediate 1", "an adduct"], "is_a_saddle": true, "energy_kJ_per_mol": 48.3, "changing_bonds_ang": ["Ge–F 2.34", "F–H 1.13", "O–H 1.23"]}]}, "starts_in_the_search": 9438, "doubts": ["Some of these results are doubtful; see the notes after them."], "series": ["Ge–OSiH₃, with OH or F on the centre, in which what changes is the number of F groups on the centre", "Ge(OH)₃–OSiH₃ with each etchant"], "structures_ang": {"the separate cluster": ["O 1.865 -1.162 -1.121", "Ge 0.266 -0.451 -0.840", "O -0.191 0.815 -1.991", "O -1.086 -1.580 -1.021", "O 0.420 0.152 0.808", "Si -0.483 0.978 1.921", "H 1.944 -1.561 -2.004", "H 0.478 1.516 -2.065", "H -0.996 -2.368 -0.460", "H -0.630 2.396 1.510", "H 0.240 0.899 3.210", "H -1.827 0.366 2.054"], "the reactants' complex": ["O -1.933 0.957 -0.386", "Ge -1.118 0.006 0.863", "O 0.118 0.930 1.732", "O -0.546 -1.571 0.292", "O -2.348 -0.366 2.075", "Si -3.030 -1.714 2.735", "F 1.091 -1.527 -1.763", "F 0.443 -0.134 -3.491", "O 1.908 1.933 -0.054", "O -0.088 2.100 -1.976", "O 3.210 -0.332 -0.714", "H -1.278 1.405 -0.995", "H 0.788 1.335 1.121", "H 0.065 -1.524 -0.492", "H -3.708 -2.526 1.694", "H -4.024 -1.255 3.733", "H -2.003 -2.550 3.405", "H 0.734 -0.782 -2.715", "H 2.516 2.651 0.179", "H 2.474 1.145 -0.276", "H 0.673 2.121 -1.350", "H 0.123 1.371 -2.597", "H 3.484 -0.829 0.072", "H 2.449 -0.843 -1.090"], "saddle 1": ["O 0.438 -1.634 0.442", "Ge 0.443 -0.425 -0.839", "O 1.094 -0.994 -2.391", "O 0.762 1.274 -0.381", "O -1.303 -0.287 -1.262", "Si -2.132 -0.215 -2.689", "F 2.899 -0.356 -0.482", "F 3.612 -0.103 1.691", "O 1.150 -0.560 2.812", "O -2.667 0.123 1.162", "O -0.490 1.586 2.141", "H 0.712 -1.268 1.330", "H 2.063 -1.051 -2.319", "H 1.722 1.378 -0.260", "H -1.566 0.829 -3.579", "H -2.090 -1.522 -3.391", "H -3.536 0.122 -2.355", "H 3.297 -0.229 0.678", "H 2.058 -0.302 2.550", "H 0.601 0.252 2.698", "H -2.262 -0.037 0.281", "H -3.455 0.658 0.980", "H -1.320 1.111 1.907", "H -0.031 1.652 1.276"], "intermediate 1": ["O -2.783 0.010 -0.965", "Ge -1.113 0.300 -0.357", "O -0.801 0.830 1.333", "O 0.278 0.179 -1.519", "O -0.909 -1.480 0.143", "Si -1.667 -2.838 -0.381", "F 2.816 2.024 0.885", "F -1.288 2.143 -0.871", "O 0.864 3.723 -0.176", "O 2.543 -0.146 -0.068", "O 1.334 -1.849 1.645", "H -3.149 0.829 -1.333", "H 1.767 -0.055 -0.682", "H 0.378 1.020 -1.995", "H -3.047 -2.951 0.158", "H -0.881 -4.002 0.103", "H -1.735 -2.896 -1.864", "H 1.192 -1.461 2.522", "H 1.523 3.103 0.195", "H 0.473 -1.730 1.170", "H 2.701 1.062 0.481", "H -0.810 1.799 1.383", "H 0.106 3.161 -0.435", "H 2.210 -0.775 0.629"], "saddle 2": ["O 0.889 -0.691 -1.263", "Ge 0.148 -1.807 -0.118", "O 0.219 -1.520 1.606", "O -1.387 -2.581 -0.548", "O -1.643 0.290 0.092", "Si -3.221 -0.009 -0.285", "F 1.302 -3.156 -0.308", "F -0.107 1.658 -1.340", "O 1.758 2.318 0.401", "O 0.623 0.971 2.464", "O 3.404 0.177 -0.418", "H 0.474 0.227 -1.328", "H 0.340 -0.561 1.869", "H -1.406 -2.865 -1.477", "H -3.742 -0.987 0.695", "H -4.018 1.244 -0.184", "H -3.384 -0.535 -1.664", "H -1.119 0.950 -0.465", "H 1.050 2.162 -0.277", "H 2.458 1.675 0.147", "H 1.033 1.510 1.733", "H -0.226 1.401 2.644", "H 2.584 -0.219 -0.792", "H 3.973 0.348 -1.183"], "the products' complex": ["O 0.878 -3.754 0.582", "Ge 0.314 -2.061 0.382", "O 0.403 -0.912 1.772", "O -0.283 -1.504 -1.228", "O -1.163 2.192 -0.392", "Si -2.594 1.449 -0.022", "F 2.026 -1.519 -0.119", "F -1.392 -2.586 0.877", "O 0.928 1.806 1.486", "O 0.429 0.996 -2.132", "O 2.723 1.102 -0.531", "H 1.824 -3.811 0.373", "H 1.302 1.124 -1.690", "H -1.241 -1.645 -1.290", "H -2.420 0.463 1.074", "H -3.538 2.501 0.427", "H -3.143 0.751 -1.212", "H 2.193 1.478 0.210", "H 0.186 2.077 0.905", "H 2.617 0.136 -0.402", "H 0.190 0.068 -1.895", "H -0.423 -0.963 2.281", "H 0.759 0.847 1.636", "H -0.575 1.768 -1.091"], "saddle 3": ["O -1.207 -2.872 -1.027", "Ge 0.005 -1.764 -0.306", "O -0.047 -1.437 1.442", "O 1.199 -0.946 -1.371", "O -1.305 -0.195 -0.639", "Si -2.736 0.149 0.140", "F 1.143 -3.179 -0.088", "F -0.178 1.401 -1.928", "O 1.476 2.358 0.036", "O 0.310 1.152 2.195", "O 3.338 0.261 -0.101", "H -1.941 -2.382 -1.427", "H 0.029 -0.472 1.667", "H 0.861 -0.106 -1.744", "H -3.366 -1.129 0.541", "H -2.511 0.991 1.338", "H -3.613 0.878 -0.808", "H -0.806 0.639 -1.287", "H 0.889 2.104 -0.709", "H 2.216 1.710 -0.013", "H -0.531 1.592 2.392", "H 0.687 1.649 1.423", "H 3.452 -0.109 0.788", "H 2.635 -0.292 -0.516"], "intermediate 2": ["O -1.382 -1.668 1.033", "Ge 0.213 -1.895 0.282", "O 0.482 -1.347 -1.402", "O 1.563 -2.460 1.321", "O 0.791 -0.004 0.912", "Si 1.062 0.513 2.479", "F 1.691 1.065 -1.009", "F -0.192 -3.595 -0.277", "O -1.753 0.376 -2.118", "O -0.035 2.530 -2.346", "O -2.464 0.784 0.496", "H -1.718 -0.741 0.940", "H 0.994 -0.508 -1.444", "H 1.615 -3.429 1.289", "H 0.222 -0.304 3.377", "H 0.677 1.942 2.564", "H 2.492 0.366 2.834", "H 1.218 0.559 0.086", "H -1.197 1.170 -2.301", "H -1.096 -0.334 -1.968", "H 0.326 2.702 -3.229", "H 0.677 2.033 -1.865", "H -1.946 1.539 0.814", "H -2.241 0.708 -0.468"], "saddle 4": ["O -1.408 -1.985 0.623", "Ge 0.283 -2.156 0.150", "O 0.851 -1.425 -1.349", "O 1.453 -2.405 1.472", "O 0.550 0.146 1.057", "Si 1.033 0.433 2.622", "F 1.655 1.026 -0.955", "F 0.181 -3.848 -0.444", "O -2.194 1.090 -2.309", "O 0.152 2.468 -2.497", "O -2.163 0.609 0.395", "H -1.751 -1.054 0.541", "H 1.184 -0.489 -1.261", "H 1.684 -3.346 1.547", "H 0.784 1.861 2.950", "H 2.475 0.152 2.812", "H 0.212 -0.423 3.503", "H 1.035 0.624 0.286", "H -2.054 0.261 -2.791", "H -1.348 1.598 -2.423", "H 0.753 1.957 -1.885", "H 0.068 3.347 -2.099", "H -1.231 0.776 0.634", "H -2.205 0.782 -0.579"]}, "notes_on_the_results": {"doubts": ["For saddle 4: the surface is so flat that the vibrations don't confirm it as a saddle."]}, "run_times": ["search by a learned potential (OrbMol-v2) plus a model of solvation (24 atoms): 688 s on 32 vCPUs (AMD EPYC).", "convergence of saddles, with the descents to their ends, by B3LYP-D4 in C-PCM water, in PySCF, 8 runs (24 atoms): 449 to 1,244 s each on 8 vCPUs (AMD EPYC, Intel Xeon).", "relaxation of the lowest candidates by B3LYP-D4 in C-PCM water, in PySCF, 5 runs (24 atoms): 32 to 1,047 s each on 8 vCPUs (AMD EPYC, Intel Xeon).", "vibrations by B3LYP-D4 in C-PCM water, in PySCF, 8 runs (24 atoms): 721 to 1,490 s each on 16 vCPUs (AMD EPYC).", "search by a learned potential (OrbMol-v2) plus a model of solvation, 2 runs (12 atoms): 72 to 333 s each on 16 vCPUs (AMD EPYC).", "relaxation of the lowest candidates by B3LYP-D4 in C-PCM water, in PySCF, 5 runs (2 to 12 atoms): 12 to 307 s each on 4 vCPUs (AMD EPYC, Intel Xeon).", "vibrations by B3LYP-D4 in C-PCM water, in PySCF, 5 runs (2 to 12 atoms): 7 to 275 s each on 4 vCPUs (AMD EPYC).", "search by a learned potential (OrbMol-v2) plus a model of solvation, 3 runs (2 to 8 atoms): 11 to 182 s each on 4 vCPUs (AMD EPYC).", "def2-TZVPD single points in PySCF, in four functionals in SMD water, and in ωB97M-V also in C-PCM and a vacuum, 13 runs (2 to 24 atoms): 11 to 958 s each on 4 vCPUs (AMD EPYC, Intel Xeon)."]}